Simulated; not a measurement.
{"formula": "La2NiRhZn4", "space_group": "Amm2", "property": "optical response and colour of a metal", "method": {"name": "r²SCAN", "program": "dft", "known_error": "In our tests on 21 metals, its reflectance near 633 nm missed the measured one by 4 percentage points in the median, but by 19 to 28 in copper, TiN and AuAl₂, and in an earlier test by 38 in VN."}, "notes": ["The spectrum is that of independent particles, without local fields or spin–orbit coupling. The free electrons' damping isn't calculated, but taken as 0.1 eV. The transitions between bands are smeared by 0.1 eV, and their lifetimes, which would smooth peaks and dips, are left out.", "A reflectance is a flat surface's at normal incidence, and the colour is that of its mirror reflection in daylight. They and ε are means over polarisations. The film is free-standing and has that mean ε, and the sunlight is AM1.5G. The sphere is far smaller than the wavelength, and a value for a range is a mean over photon energy. The dip is the lowest clear local minimum from 390 to 750 nm, and its place is only rough.", "r²SCAN misplaces the f levels of La, so the transitions from or to them are unreliable.", "The lowest plasmon is taken as the first energy at which ε₁ rises through zero with an ε₂ under 2, or under 5 if that zero is sharp. The strongest peak of energy loss can lie far higher. Over 8 eV ε₁ often grazes zero, so the plasmon can be many eV wide, and another zero could have counted. Its energy hasn't been tested against measurement."], "structure": {"cell": {"a": 7.584, "b": 4.081, "c": 9.837}, "sites": [["La", "2a", 0, 0, 0], ["La", "2b", 0.5, 0, 0.1142], ["Ni", "2a", 0, 0, 0.268], ["Rh", "2b", 0.5, 0, 0.8479], ["Zn", "4c", 0.1909, 0, 0.7179], ["Zn", "4c", 0.2919, 0, 0.3934]], "relaxed_in": "r²SCAN", "starting_structure": "a calculated one from the Open Quantum Materials Database"}, "values": {"unscreened_plasma_energy_of_free_electrons_eV": 3.95, "least_unscreened_plasma_energy_over_polarisations_eV": 3.14, "polarisation_of_plasmon_and_onset": "along b", "lowest_plasmon_eV": 12.12, "interband_onset_eV": null, "reflectance_percent": {"450 nm": 55, "550 nm": 53, "633 nm": 51, "650 nm": 51}, "permittivity_at_633_nm": {"ε1": 3.1, "ε2": 18}, "dip_in_reflectance": {"wavelength_nm": 650, "reflectance_percent": 51}, "interband_ε2": {"0.5 eV": 53, "0.75 eV": 33, "1 eV": 29, "1.25 eV": 26, "1.5 eV": 23, "2 eV": 19, "3 eV": 14, "5 eV": 7.1}, "colour_CIELAB": {"L*": 78, "a*": -2, "b*": -1, "C*": 2}, "sunlight_absorbed_by_an_opaque_piece_percent": 42, "daylight_through_a_10_nm_film_percent": 22, "width_of_hyperbolic_range_eV": 0.0, "absorption_of_a_small_sphere_in_water_um2_per_um3": {"400 to 700 nm": 15, "700 to 1350 nm": 6.0}, "mean_interband_ε2_from_800_to_2500_nm": 31}, "ground_state": {"method": "r²SCAN", "program": "dft", "energy_above_hull_meV_per_atom": 12, "magnetic_order": "none"}, "notes_on_the_results": {"notes": ["The free electrons' plasma energy is 3.95 eV (3.7 along a, 4.8 along b and 3.1 along c). The plasmon is given for light polarised along b, where the crystal conducts best. That polarisation's ε₁ first rises through zero at 6.66 eV, but with an ε₂ of 3.3 that is too damped to count as a plasmon. With such a loss a zero counts only if its width is under a fifth of its energy, and this one's width is 2.76 eV. The lowest zero that is sharp, or has little loss, is the plasmon at 12.12 eV.", "For light polarised along b, the ε₂ of the transitions between bands is already over 1 at 0.3 eV, the lowest energy that is looked at, so no onset is given. A clear window, in which it stays under 1 just above the plasmon, is looked for only where the plasmon lies under 5 eV.", "At 633 nm, by axis, ε is 3.7 + 13i along a, −4.9 + 17i along b and 10 + 25i along c. Depending on the polarisation, it reflects 42% along a, 58% along b and 53% along c, a contrast of 15 points by the unrounded values.", "The absorption of a small sphere of it in water has no strong, clear peak between 0.5 and 5 eV, but rises to 72 μm² per μm³ by 5 eV. The sphere's plasmon needs ε₁ near −3.5 and a small ε₂.", "From 0.73 eV to 2.95 eV, ε₁ is negative for one polarisation and positive for another, and that is the widest of several such stretches. But to count as hyperbolic it has to be larger in size than ε₂ in both, and no such range is 0.05 eV wide. Within that stretch it comes nearest at 1.79 eV, where ε is 1.1 + 12i along a, −6.8 + 19i along b and 8.2 + 23i along c."]}, "run_times": {"this_property": ["r²SCAN single point with independent-particle optics (8 atoms, 432 k-points, 79 empty bands): 44 min on 4 vCPUs (AMD EPYC)."]}}